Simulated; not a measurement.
{"formula": "ScHf7", "space_group": "Immm", "property": "plasma frequency and Fermi velocity", "method": {"name": "r²SCAN", "program": "The DFT code and BoltzTraP2 26.3.1", "known_error": "In our tests on 28 metals, its plasma frequencies missed the measured ones by 13% in the median and were mostly too high, most of all in the magnets Fe and FeSn, at 1.7 and 2.6 times the measured."}, "notes": ["BoltzTraP2 interpolated the bands from 202 irreducible k-points. The sums over the Fermi surface are at 300 K, without spin–orbit coupling. The plasma frequency is Drude's, unscreened. All electrons are taken to have one mean free path λ, which isn't calculated. Correlations that make electrons heavier are left out."], "structure": {"cell": {"a": 3.123, "b": 9.794, "c": 11.865}, "sites": [["Sc", "2a", 0, 0, 0], ["Hf", "2d", 0.5, 0, 0.5], ["Hf", "4j", 0.5, 0, 0.2473], ["Hf", "8l", 0, 0.2301, 0.369]], "relaxed_in": "r²SCAN", "starting_structure": "a calculated one from the Alexandria database"}, "values": {"plasma_frequency_eV": 2.25, "rms_fermi_velocity_1e5_m_per_s": 3.2, "resistivity_times_mean_free_path_1e-16_ohm_m2": 32.8, "lowest_plasma_frequency_eV": 2.14, "highest_plasma_frequency_eV": 2.35, "resistivity_times_mean_free_path_along_best_axis_1e-16_ohm_m2": 31.0, "resistivity_times_mean_free_path_along_worst_axis_1e-16_ohm_m2": 34.4}, "ground_state": {"method": "r²SCAN", "program": "dft", "energy_above_hull_meV_per_atom": 25, "magnetic_order": "none"}, "notes_on_the_results": {"notes": ["The plasma frequency is 2.35 eV along a, 2.27 along c and 2.14 along b, with a root mean square of 2.25. On their own k-mesh, these sums have 0.43 states per eV and atom at the Fermi level.", "The resistivity times λ is 31.0 × 10⁻¹⁶ Ω m² along a, 33.1 along c and 34.4 along b, with a harmonic mean of 32.8."]}, "run_times": {"this_property": ["r²SCAN single point with band energies (8 atoms, 324 k-points, bands at 72 k-points): 63 s on 4 vCPUs (Intel Xeon).", "r²SCAN single point with band energies, 2 runs (8 atoms, 324 k-points): 10 s (bands at 202 k-points) and 13 s (bands at 320 k-points) on 16 vCPUs (AMD EPYC).", "BoltzTraP2, band interpolation and Boltzmann transport, 2 runs (8 atoms, 8 bands): 4 s (72 irreducible k-points) and 4 s (202 irreducible k-points) on 4 vCPUs (AMD EPYC).", "Together these used 11 vCPU-minutes."]}}